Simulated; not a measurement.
{"formula": "SrY2Te4", "space_group": "Pnma", "property": "electric field gradients and quadrupole couplings", "method": {"name": "r²SCAN+rVV10", "program": "dft", "known_error": "In our tests on 74 crystals, 83 quadrupole couplings of various elements lay typically 10% from the measured ones, and within 25% four times in five, though small ones can be far off."}, "notes": ["The gradients are for atoms at rest. Vzz is the tensor's principal value of largest size. A coupling is the size of eQVzz/h, for the isotope's tabulated quadrupole moment Q (Stone, IAEA, INDC(NDS)-0833, 2021). A site's number counts its element's sites in the structure's order.", "Spin–orbit coupling is left out, which can move the gradients at and beside Te. In our tests it moved some heavy elements' by next to nothing, and Bi's in Bi₂Se₃ by over half.", "The remaining notes are on the crystal's structure and ground state.", "Without spin–orbit coupling, a narrow gap in r²SCAN+rVV10 of a compound of Sb, Te, Hg or Tl can be too wide as well as too narrow.", "With spin–orbit coupling a gap in r²SCAN+rVV10 is usually too narrow, so it needn't be nearer the real one than the gap without."], "caution": "Some of these results are doubtful; see the notes after them.", "values": {"sites": {"Sr": {"Vzz_1e21_V_per_m2": 0.88, "asymmetry": 0.34, "Vzz_axis": "along a (towards a neighbouring Te)", "isotope": "87Sr", "quadrupole_coupling_size_MHz": 6.48, "highest_NQR_line_MHz": 1.07}, "Y1": {"Vzz_1e21_V_per_m2": -1.65, "asymmetry": 0.12}, "Y2": {"Vzz_1e21_V_per_m2": 0.72, "asymmetry": 0.82}, "Te1": {"Vzz_1e21_V_per_m2": -4.85, "asymmetry": 0.28}, "Te2": {"Vzz_1e21_V_per_m2": -3.32, "asymmetry": 0.06}, "Te3": {"Vzz_1e21_V_per_m2": -3.43, "asymmetry": 0.32}, "Te4": {"Vzz_1e21_V_per_m2": -5.91, "asymmetry": 0.23}}}, "structure": {"cell": {"a": 13.608, "b": 4.398, "c": 15.959}, "sites": [["Sr", "4c", 0.2405, 0.25, 0.1701], ["Y", "4c", 0.0569, 0.25, 0.3883], ["Y", "4c", 0.0869, 0.25, 0.9063], ["Te", "4c", 0.0957, 0.25, 0.5763], ["Te", "4c", 0.2971, 0.25, 0.8305], ["Te", "4c", 0.371, 0.25, 0.5363], ["Te", "4c", 0.4677, 0.25, 0.2853]], "relaxed_in": "r²SCAN+rVV10", "starting_structure": "a calculated one from the Alexandria database"}, "ground_state": {"method": "r²SCAN+rVV10", "program": "dft", "energy_above_hull_meV_per_atom": 0, "magnetic_order": "none"}, "notes_on_the_results": {"notes": ["Where the asymmetry is near 1, Vzz's sign and axis say little.", "The remaining notes are on the crystal's structure and ground state.", "The ground state's band edges weren't searched for again with spin–orbit coupling, so its gap with that may be too wide."]}, "run_times": {"this_property": ["r²SCAN+rVV10 single point with electric field gradients (28 atoms, 60 k-points): 25 s on 16 vCPUs (AMD EPYC)."]}}